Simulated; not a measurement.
{"material": "amorphous Al₇₄B₂₆ oxide", "family": "silicate glasses and oxynitrides", "design": {"base": "Al", "second": "B", "second_percent": 26, "third": null, "third_percent": 0, "fourth": null, "fourth_percent": 0, "nitrogen": 0}, "nominal_atomic_percent": {"Al": 29.6, "B": 10.4, "O": 60.0}, "method": "One cell of this glass, which learned potentials quenched from the melt and DFT then relaxed. One cell's values scatter about the glass's. Springs kept the hot anions from pairing. So fast a quench leaves more disorder than a real glass has, and the composition may really crystallise or unmix. VASP then calculated the cells in r²SCAN+rVV10 at one k-point, without spin. A cell counts as relaxed if no force is over 0.15 eV/Å. A learned potential proposes how the ions follow a strain or a field, and directions in which it slides are pinned. That can leave one cell's modulus a fifth too high. The moduli are Voigt's averages, an upper bound. Neighbours are counted within 1.32 times the cation's usual distance to its three nearest anions, and their means are over the cations. The mean bond length averages each kind of bond's median. The formation energy is from the elements' crystals and molecules, whose runs had their own cutoff and k-meshes, with no correction. The electrons' responses are plain r²SCAN's. The spectrum is of independent electrons on a finer mesh, with the empty bands raised by HSE06's shift. Tauc's line is fitted where α is 30,000 to 200,000 per cm, and no gap is given where it ends well below the cells' lowest transitions. The index is at 633 nm, from ε∞ in a finite field, with that spectrum's dispersion.", "check_against_measurements": {"summary": "Against measurements on dense films and bulk glasses of oxides and oxynitrides, this method's mean error, and its root-mean-square error in a change, were: density 1% low and 5% (45 cases); Young's modulus 18% low and 21% (29 cases); index 1% high and 3% (34 cases); dielectric constant κ 3% low and 37% (76 cases); Tauc gap 13% low and 23% (31 cases, and 1 with no value). Over amorphous materials of all sorts, they were 1% high and 2% for 50 bond lengths, and 1% high and 13% for 53 coordination numbers. No formation energy or thermal conductivity was compared.", "properties": {"density": {"bar": "met", "least_change_taken_as_resolved": "12%"}, "Young's modulus": {"bar": "missed, with an error in a change of 21% (23% among films), against a bar of 11% and 64% for predicting no change", "least_change_taken_as_resolved": "26%"}, "refractive index": {"bar": "missed, with an error in a change of 4.1% among films, against a bar of 3.5% and 19% for predicting no change", "least_change_taken_as_resolved": "7%"}, "dielectric constant κ": {"bar": "missed, with an error in a change of 37% (45% among films), against a bar of 15% and 90% for predicting no change", "least_change_taken_as_resolved": "45%"}, "Tauc gap": {"bar": "missed, with an error in a change of 23%, against a bar of 9% and 39% for predicting no change", "least_change_taken_as_resolved": "26%"}, "mean bond length": {"bar": "missed, with an error in a change of 2.7% among films, against a bar of 2% and 22% for predicting no change", "least_change_taken_as_resolved": "4%"}, "mean coordination number": {"bar": "missed, with an error in a change of 13% (15% among films), against a bar of 10% and 69% for predicting no change", "least_change_taken_as_resolved": "17%"}}}, "atoms_in_the_cell": {"Al": 29, "B": 11, "O": 60}, "density_g_per_cm3": 3.089, "youngs_modulus_gpa": 173.981, "mean_coordination": 4.525, "mean_bond_length_angstrom": 1.753, "formation_energy_ev_per_atom": -3.032, "static_dielectric_constant": 7.685, "refractive_index": 1.662, "tauc_gap_ev": 6.124, "bulk_modulus_gpa": 131.941, "shear_modulus_gpa": 67.949, "electronic_dielectric_constant": 2.725, "hse06_gap_between_levels_at_gamma_ev": 5.78, "failures": [], "structure_from_the_learned_potential": {"cubic_cell_side_angstrom": 10.009, "positions_angstrom": {"Al": [[2.959, 8.103, 8.076], [0.73, 6.332, 7.241], [4.628, 3.43, 5.744], [6.922, 6.1, 2.032], [1.324, 0.589, 7.52], [3.994, 5.004, 1.265], [6.703, 8.307, 4.959], [3.388, 5.189, 8.35], [1.926, 7.502, 5.072], [9.63, 6.45, 3.926], [5.126, 2.037, 0.788], [0.608, 8.594, 9.777], [8.733, 3.002, 5.73], [2.076, 4.815, 4.147], [6.739, 1.299, 5.05], [8.204, 7.027, 9.14], [8.082, 2.043, 8.17], [5.541, 7.237, 0.238], [6.316, 4.493, 9.431], [6.981, 3.098, 3.066], [6.922, 5.565, 4.88], [1.643, 3.417, 6.743], [1.28, 1.313, 4.56], [0.877, 9.21, 2.526], [9.936, 4.095, 1.7], [6.017, 8.997, 7.729], [3.96, 9.984, 5.877], [5.548, 6.119, 7.254], [3.883, 2.062, 8.047]], "B": [[3.192, 8.597, 0.883], [8.316, 4.825, 7.314], [7.744, 2.452, 0.772], [0.019, 1.439, 0.849], [8.704, 9.731, 8.026], [3.273, 0.493, 2.319], [2.961, 2.852, 2.768], [4.147, 7.315, 4.367], [1.384, 5.783, 9.914], [8.824, 9.746, 3.614], [8.372, 7.849, 1.726]], "O": [[7.093, 2.844, 9.488], [9.115, 7.835, 0.48], [9.554, 0.807, 7.768], [7.782, 9.743, 4.463], [8.996, 3.555, 7.644], [8.234, 3.511, 1.631], [4.277, 3.76, 7.773], [0.467, 2.548, 5.686], [3.717, 1.833, 2.112], [9.046, 6.028, 7.787], [4.316, 1.711, 6.366], [3.511, 8.46, 4.883], [6.647, 1.875, 1.679], [0.815, 5.944, 5.373], [5.471, 7.242, 4.167], [1.61, 7.833, 6.769], [2.017, 2.609, 3.646], [3.138, 6.358, 4.187], [4.252, 9.266, 7.504], [5.616, 2.6, 4.321], [7.386, 2.061, 6.514], [2.299, 0.201, 3.174], [3.213, 4.19, 2.625], [6.337, 7.63, 6.609], [5.059, 5.768, 9.091], [7.294, 5.745, 0.267], [8.11, 2.349, 4.176], [9.987, 0.425, 3.78], [7.389, 0.14, 8.072], [5.078, 3.785, 0.664], [6.58, 7.919, 9.02], [0.509, 4.894, 3.201], [3.865, 7.995, 9.862], [6.974, 4.997, 7.821], [0.666, 2.515, 1.324], [9.209, 8.526, 8.273], [0.331, 5.213, 0.429], [8.671, 6.553, 2.394], [1.909, 8.264, 1.241], [6.921, 7.877, 1.625], [2.087, 2.137, 7.918], [5.478, 5.048, 5.771], [8.0, 7.011, 4.733], [8.749, 1.535, 0.273], [1.298, 6.931, 9.089], [4.584, 1.294, 9.388], [5.703, 9.85, 5.401], [1.828, 9.426, 8.715], [8.244, 4.712, 5.786], [5.046, 6.292, 1.671], [2.068, 0.388, 5.882], [0.549, 0.169, 0.907], [0.792, 7.877, 3.769], [2.876, 3.933, 5.51], [3.764, 6.618, 7.341], [6.766, 4.848, 3.28], [8.939, 8.978, 2.487], [2.706, 5.28, 0.062], [3.906, 9.587, 1.554], [1.684, 4.875, 7.704]]}}, "structure_relaxed_by_dft": {"cubic_cell_side_angstrom": 10.002, "positions_angstrom": {"Al": [[2.947, 8.079, 8.084], [0.741, 6.323, 7.224], [4.626, 3.424, 5.735], [6.895, 6.112, 2.044], [1.329, 0.586, 7.522], [3.985, 5.006, 1.269], [6.729, 8.297, 4.965], [3.384, 5.175, 8.351], [1.942, 7.515, 5.059], [9.634, 6.451, 3.912], [5.116, 2.031, 0.809], [0.6, 8.58, 9.761], [8.738, 2.998, 5.755], [2.072, 4.827, 4.153], [6.741, 1.302, 5.08], [8.18, 7.03, 9.104], [8.087, 2.031, 8.198], [5.546, 7.246, 0.223], [6.312, 4.492, 9.441], [6.982, 3.096, 3.079], [6.933, 5.571, 4.9], [1.66, 3.406, 6.735], [1.267, 1.299, 4.556], [0.863, 9.199, 2.518], [9.927, 4.101, 1.697], [6.016, 9.003, 7.628], [3.957, 9.973, 5.909], [5.541, 6.092, 7.262], [3.892, 2.055, 8.05]], "B": [[3.177, 8.571, 0.886], [8.318, 4.817, 7.325], [7.733, 2.451, 0.776], [0.027, 1.444, 0.826], [8.703, 9.72, 8.016], [3.252, 0.488, 2.316], [2.934, 2.852, 2.767], [4.171, 7.333, 4.342], [1.376, 5.775, 9.901], [8.777, 9.768, 3.561], [8.357, 7.849, 1.699]], "O": [[7.079, 2.855, 9.49], [9.101, 7.819, 0.453], [9.559, 0.807, 7.763], [7.677, 9.766, 4.345], [8.998, 3.547, 7.657], [8.231, 3.507, 1.643], [4.276, 3.752, 7.764], [0.474, 2.544, 5.692], [3.699, 1.832, 2.11], [9.052, 6.024, 7.783], [4.303, 1.706, 6.358], [3.543, 8.487, 4.865], [6.643, 1.867, 1.693], [0.841, 5.937, 5.356], [5.499, 7.271, 4.129], [1.622, 7.825, 6.754], [1.983, 2.603, 3.64], [3.154, 6.376, 4.173], [4.224, 9.235, 7.519], [5.609, 2.569, 4.326], [7.388, 2.065, 6.537], [2.271, 0.199, 3.171], [3.195, 4.193, 2.626], [6.343, 7.559, 6.579], [5.049, 5.753, 9.092], [7.272, 5.759, 0.273], [8.107, 2.359, 4.201], [9.949, 0.422, 3.788], [7.391, 0.134, 8.08], [5.075, 3.781, 0.686], [6.56, 7.909, 8.961], [0.507, 4.9, 3.192], [3.849, 7.973, 9.858], [6.972, 4.993, 7.831], [0.666, 2.53, 1.297], [9.208, 8.509, 8.245], [0.321, 5.217, 0.429], [8.648, 6.559, 2.392], [1.887, 8.244, 1.242], [6.903, 7.893, 1.595], [2.099, 2.129, 7.916], [5.482, 5.032, 5.766], [8.029, 7.019, 4.737], [8.742, 1.545, 0.246], [1.31, 6.924, 9.067], [4.591, 1.293, 9.391], [5.782, 9.815, 5.625], [1.818, 9.41, 8.714], [8.248, 4.709, 5.792], [5.039, 6.298, 1.665], [2.064, 0.381, 5.883], [0.545, 0.17, 0.892], [0.799, 7.873, 3.759], [2.882, 3.93, 5.497], [3.757, 6.599, 7.34], [6.763, 4.852, 3.295], [8.937, 8.979, 2.453], [2.698, 5.265, 0.065], [3.89, 9.565, 1.562], [1.686, 4.863, 7.695]]}}, "run_times": ["melt and quench on the learned potential PET-MAD-S 1.6 (with VASP's single points, to correct its pressure), 6 runs (100 atoms): 2,738 to 7,703 s each on 4 vCPUs (AMD EPYC, Intel Xeon).", "r²SCAN+rVV10 relaxation in VASP, 6 runs (100 atoms): 159 to 470 s each on 16 vCPUs (AMD EPYC, Intel Xeon).", "r²SCAN response to a field in VASP, 4 runs (100 atoms): 273 to 833 s each on 16 vCPUs (AMD EPYC, Intel Xeon).", "r²SCAN+rVV10 force constants in VASP, 4 runs (100 atoms): 369 to 530 s each on 16 vCPUs (AMD EPYC, Intel Xeon).", "r²SCAN+rVV10 elastic constants in VASP, 6 runs (100 atoms): 475 to 776 s each on 16 vCPUs (AMD EPYC, Intel Xeon).", "HSE06 levels in VASP, 4 runs (100 atoms): 90 to 142 s each on 16 vCPUs (AMD EPYC, Intel Xeon).", "r²SCAN optical spectrum in VASP, 4 runs (100 atoms): 263 to 770 s each on 16 vCPUs (AMD EPYC, Intel Xeon)."]}